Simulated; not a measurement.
{"formula": "CoIn2", "space_group": "P4/mmm", "property": "electric field gradients and quadrupole couplings", "method": {"name": "r²SCAN", "program": "dft", "known_error": "In our tests on 74 crystals, none a known magnet or with a U, 83 quadrupole couplings lay typically 10% from the measured ones, but small ones can be far off, and in four salts with nearly degenerate d orbitals Fe's Mössbauer splittings were mostly 1.6 to 3 times too large."}, "notes": ["The gradients are for atoms at rest. Vzz is the tensor's principal value of largest size. A coupling is the size of eQVzz/h, for the isotope's tabulated quadrupole moment Q (Stone, IAEA, INDC(NDS)-0833, 2021).", "Spin–orbit coupling is left out, which can move the gradients at and beside In. In our tests it moved some heavy elements' by next to nothing, and Bi's in Bi₂Se₃ by over half.", "The remaining notes are on the crystal's structure and ground state.", "r²SCAN puts the magnetic metals Cr, Fe and Co too low in energy beside many of their compounds, so one that has been made can seem unstable, most of all where that element is among its competing phases.", "r²SCAN can give a metal moments that are too large, or that the real one lacks, and can choose the wrong order."], "caution": "Some of these results are doubtful; see the notes after them.", "structure": {"cell": {"a": 4.469, "c": 2.933}, "sites": [["Co", "1a", 0, 0, 0], ["In", "2e", 0, 0.5, 0.5]], "relaxed_in": "r²SCAN", "starting_structure": "a calculated one from the Alexandria database"}, "values": {"sites": {"Co": {"Vzz_1e21_V_per_m2": 1.6, "asymmetry": 0.0, "isotope": "59Co", "quadrupole_coupling_size_MHz": 16.2, "highest_NQR_line_MHz": 3.48}, "In": {"Vzz_1e21_V_per_m2": 22.4, "asymmetry": 0.6, "Vzz_axis": "at right angles to c", "isotope": "115In", "quadrupole_coupling_size_MHz": 418, "highest_NQR_line_MHz": 67.7}}}, "ground_state": {"method": "r²SCAN", "program": "dft", "energy_above_hull_meV_per_atom": 53, "magnetic_order": "ferrimagnetic", "kind_of_order_is_decided_in_this_method": false}, "notes_on_the_results": {"notes": ["At Co, a coarser mesh of k-points may change the gradient by up to a quarter, or by 0.04 × 10²¹ V/m² where it is small.", "The gradients are those of the magnetic state, whose order, uneven filling of the orbitals or slight distortion can give a site a gradient or an asymmetry that the structure's symmetry forbids. Where it makes a site's atoms differ, the largest is given. Vzz runs from +0.07 to +1.60 at Co. An NQR line leaves out the hyperfine field of that order, which would split it.", "The remaining notes are on the crystal's structure and ground state.", "The crystal's relaxation moved far from the starting structure.", "The crystal's relaxation began in space group I4/mcm with 6 atoms in the primitive cell, and ended within 0.03 Å of the higher symmetry of space group P4/mmm."]}, "run_times": {"this_property": ["r²SCAN single point with electric field gradients, 2 runs (6 atoms, spin-polarised): 89 s (12×12×12 k-mesh) and 2.2 min (15×15×15 k-mesh) on 16 vCPUs (Intel Xeon).", "r²SCAN single point (6 atoms, 768 k-points, spin-polarised): 3.0 min on 4 vCPUs (Intel Xeon).", "Together these used 71 vCPU-minutes."]}}